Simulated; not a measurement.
{"formula": "MgCoGa2", "space_group": "P2_1/c", "property": "relaxed structure and formation energy", "method": {"name": "r²SCAN", "program": "dft", "known_error": "On magnetic metals in our tests, it missed measured formation enthalpies by 0.08 eV per atom and volumes by 2% on average. Its competing phases and elements may have used any of our builds. Put on one zero, their energies agreed within 0.13 meV per atom in nine of ten, but about one magnetic run in fifty ended in another state."}, "notes": ["A learned potential took the relaxation's first steps, and DFT finished it. No distortion of lower symmetry was looked for, except any that an order of spins or orbitals brings, so the crystal may be unstable against one.", "The hull is built from a list of measured and predicted phases of these elements, in the same method. Most of those were relaxed by a learned potential and then loosely by DFT, which in a few left the potential's cell as it was.", "In our tests the cohesive energies of 22 transition metals missed by 0.4 eV per atom on average, and a compound carries its elements' errors in proportion.", "A label such as Ga1 counts that element's sites, in the structure's order.", "The formation energy is relative to hcp Mg, ferromagnetic fcc Co (lower in r²SCAN than its usual form) and α-Ga.", "Our list of phases has no other structure of this formula, so none was compared.", "r²SCAN puts the magnetic metals Cr, Fe and Co too low in energy beside many of their compounds, so one that has been made can seem unstable, most of all where that element is among its competing phases. In our tests, the formation energies of CoSb, Co₂P, Zr₂Co, HfCo₂, FeGe, FeSi and Cr₃Si lay about 0.1 to 0.2 eV per atom above measured ones, but those of Pt's alloys with Cr or Fe (CrPt₃, FePt, FePt₃ and Fe₃Pt) lay about as far below."], "caution": "Some of these results are doubtful; see the notes after them.", "structure": {"cell": {"a": 5.114, "b": 7.18, "c": 7.975, "beta": 125.68}, "sites": [["Mg", "4e", 0.1817, 0.0442, 0.2974], ["Co", "4e", 0.2899, 0.1044, 0.6938], ["Ga", "4e", 0.2185, 0.7207, 0.0796], ["Ga", "4e", 0.3869, 0.1412, 0.0344]], "relaxed_in": "r²SCAN", "before_relaxation": {"source": "a calculated one from the Open Quantum Materials Database", "space_group": "P2_1/c", "cell": {"a": 5.151, "b": 7.239, "c": 8.03, "beta": 125.4}, "sites": [["Mg", "4e", 0.1825, 0.044, 0.2985], ["Co", "4e", 0.289, 0.1032, 0.6929], ["Ga", "4e", 0.2177, 0.7235, 0.0792], ["Ga", "4e", 0.3836, 0.1405, 0.0335]]}}, "values": {"formation_energy_eV_per_atom": -0.219, "energy_above_hull_meV_per_atom": 0, "cohesive_energy_eV_per_atom": 3.25, "band_gap_eV": 0.0, "states_at_fermi_level_per_eV_per_atom": 0.14, "unenhanced_sommerfeld_coefficient_mJ_per_K2_per_mol_of_atoms": 0.32, "density_g_per_cm3": 6.22, "volume_Å3_per_atom": 14.87, "magnetic_order": "antiferromagnetic", "kind_of_order_is_decided_in_this_method": false, "net_moment_μB_per_formula_unit": 0.0, "dimensions_of_bonding": 3, "is_polar": false, "nearest_neighbours_Å": {"Co–Ga": 2.37, "Mg–Co": 2.68}, "neighbours": {"Mg": "4 Co at 2.68 to 2.91 Å, 8 Ga at 2.73 to 3.02 Å and 1 Mg at 3.03 Å", "Co": "6 Ga at 2.37 to 2.52 Å and 4 Mg at 2.68 to 2.91 Å", "Ga1": "3 Co (1 at 2.37, 1 at 2.42 and 1 at 2.45 Å), 3 Ga (1 at 2.57, 1 at 2.83 and 1 at 2.85 Å) and 5 Mg at 2.87 to 3.02 Å", "Ga2": "3 Co (1 at 2.44, 1 at 2.47 and 1 at 2.52 Å), 4 Ga at 2.55 to 2.85 Å and 3 Mg (1 at 2.73, 1 at 2.87 and 1 at 2.92 Å)"}, "shortest_distances_of_other_pairs_Å": {"Co–Co": 3.15}, "lowest_mixture_of_other_formulas": [{"formula": "MgCo2Ga5", "space_group": "Pnnm", "share_of_atoms": 0.5, "formation_energy_eV_per_atom": -0.22, "structure_is_from": "our own calculations"}, {"formula": "MgCoGa", "space_group": "Imma", "share_of_atoms": 0.375, "formation_energy_eV_per_atom": -0.197, "structure_is_from": "OQMD"}, {"formula": "MgGa", "space_group": "Cmcm", "share_of_atoms": 0.125, "formation_energy_eV_per_atom": -0.173, "structure_is_by_analogy": true}], "energy_above_that_mixture_meV_per_atom": -14}, "notes_on_the_results": {"notes": ["The states at the Fermi level are averaged over about 0.1 eV. Its bands overlap so little that this average may be what gives it most of them, so they and the Sommerfeld coefficient are only rough.", "The relaxed crystal is itself among the listed phases, one from OQMD.", "The magnetic order is undecided, since the lowest states are too close to rank with confidence. DFT often gives a metal weak moments that the real one lacks, so this one's may not be real.", "It has no gap, as the valence and conduction bands overlap, by at least 0.06 eV."]}, "run_times": {"relaxation_and_ground_state": ["The learned potential PET-OMat, first guess at the structure, which DFT may not use (16 atoms): 6 s on 4 vCPUs (AMD EPYC).", "r²SCAN single point, 19 runs: from 12 s (16 atoms, 144 k-points, light settings) to 10 min (16 atoms, 400 k-points, spin-polarised) on 4 vCPUs, summing to 37 min.", "r²SCAN relaxation (16 atoms, 168 k-points, 7 steps): 36 s on 4 vCPUs (AMD EPYC).", "r²SCAN single point with band energies (16 atoms, 400 k-points, bands at 300 k-points, spin-polarised): 8 s on one H100 GPU.", "r²SCAN single point with band energies, 2 runs (16 atoms, 400 k-points, spin-polarised): 5.5 min (bands at 25 k-points) and 8.6 min (bands at 75 k-points) on 4 vCPUs (Intel Xeon).", "Together these used 3.5 vCPU-hours and 8 s of an H100."]}}